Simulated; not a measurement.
{"pair": "Nb–Lu", "atomic_numbers": [41, 71], "series": ["Short-range repulsion between Nb and another atom", "Short-range repulsion between Lu and another atom"], "about": "The energy of two neutral atoms as they're pushed together, over that of the separate atoms in the same method. It sets how an ion scatters and slows in plasma etching, sputtering and implantation. Each value is that of the lowest electronic state found with the nuclei at rest. A real collision can be too fast to stay in that state, and can eject electrons, and in a solid the neighbours change the last few eV.", "method": "All-electron calculations in PySCF, spin-unrestricted, with scalar relativity (spin-free X2C), Gaussian nuclei, density fitting and no spin–orbit coupling. The basis is Dyall's uncontracted all-electron triple-zeta one, to which we added even-tempered diffuse functions, and d and f functions in its gaps. It has no counterpoise correction. Of the functionals, r²SCAN is the main one, and only ωB97M-V has a term for dispersion.", "search": "At each distance r²SCAN searched the spins and the numbers of filled σ, π, δ and φ orbitals, in the like double-zeta basis, with real orbitals and the symmetry C2v. It moved one electron at a time, tried the neighbouring distances' configurations and orbitals, and tried opposite spins on the two atoms. The other methods ranked up to twelve of its configurations within 2 eV of its lowest, in that basis. Its own lowest few and each of theirs were then run in the triple-zeta basis, where each method gives its lowest. They all start from r²SCAN's orbitals, so they can miss a state that it puts higher or lacks, as where Hartree–Fock would part the two spins further, or slide into another of the same symmetry. No solution's stability was tested, so one may be a saddle point, and too high. For each free atom, up to eight within 2 eV were run in every method. A d-block atom was also run from every high-spin filling of its s and d orbitals, and of their hybrids. Under about 100 eV, Hartree–Fock then made a like search of its own for the pair, and gives the lower of its two results. MP2 and CCSD(T) weren't run on that search's states.", "correlated_methods": "CCSD(T) is unrestricted MP2 in the triple-zeta basis, plus the difference between CCSD(T) and MP2 in the double-zeta one, without its highest empty orbitals. For the pair it's the lowest over the configurations that are lowest in r²SCAN, ωB97M-V or MP2. A run with an amplitude over 0.6 has broken down, and isn't counted, for the pair or for an atom. CCSD(T) also needs the same Hartree–Fock determinant in both bases. So under 100 eV it isn't given where a jump in the difference between their MP2 correlation energies suggests otherwise, as at about 0.2% of points. MP2 and CCSD(T) correlate the outer 34 of the 112 electrons, and are given only at distances where a gap still lies between those and the rest. In MP2 tests of four heavy pairs that freeze shallow shells, that raised the repulsion by up to 4% at 20 to 110 eV, and by up to 16% at a few eV.", "formulas": "ZBL, Kr–C and Molière aren't calculations of this pair. They're the general screened Coulomb formulas that simulators of sputtering and implantation use, with the last two on Firsov's screening length, as in SDTrimSP's manual (Mutzke et al., report IPP 2019-02).", "numerical_checks": "A sample of 89 pairs was searched again, about twice as widely. Atoms with open d shells are the hardest to search, and there is one such atom in 39 of those pairs, and two in 14. Of the sample's 1845 distances, the second search was over 0.05 eV lower at 5 (at worst by 0.08 eV, for Mg–La at 2.2 Å, or 4% of its energy of 2.11 eV), and the first at 4 (at worst by 0.12 eV, for Br–Zr at 2 Å, or 7.1% of its energy of -1.67 eV). At 24 test geometries of 12 pairs, a much finer grid, exact integrals on the same density, and dropping fewer nearly dependent functions each moved r²SCAN's repulsion by at most 0.004 eV, and at most 0.7%.", "lab_check": "This sort of pair hasn't been checked against measurements, which we have only for pairs of noble gases. Pairs of noble gases missed our check against 26 curves of 14 pairs, which were fitted to the scattering of fast beams between 1954 and 1974, and mostly come from one review (Leonas, Sov. Phys. Usp. 15, 266 (1973)). At the middles of those curves, from 0.4 to 78 eV, r²SCAN's closest approach is off by a mean 5.4% (the mark was 5%, the signed mean is +3.7% and the worst 13%), CCSD(T)'s by 5.4% and the ZBL formula's by 9.7%. In its changes between pairs, of a mean 0.61 Å, r²SCAN is off by 21% (the mark was a third), with the right sign in 219 of the 222 over 0.1 Å.", "doubts": ["Some of these results are doubtful; see the notes after them."], "free_atoms_in_r²SCAN": {"Nb": {"spin": 5, "highest_filled_level_eV": -3.63}, "Lu": {"spin": 1, "highest_filled_level_eV": -2.62}}, "energies_eV": [{"distance_Å": 0.35, "r²SCAN": 9789.7, "LDA": 9770.4, "PBE0": 9784.2, "ωB97M-V": 9789.5, "Hartree–Fock": 9790.1, "ZBL": 10792.3, "Kr–C": 9748.5, "Molière": 11130.8}, {"distance_Å": 0.4, "r²SCAN": 6704.2, "LDA": 6687.3, "PBE0": 6700.2, "ωB97M-V": 6704.3, "Hartree–Fock": 6708.3, "ZBL": 7422.3, "Kr–C": 6643.0, "Molière": 7934.6}, {"distance_Å": 0.45, "r²SCAN": 4712.2, "LDA": 4698.1, "PBE0": 4709.3, "ωB97M-V": 4712.5, "Hartree–Fock": 4717.0, "ZBL": 5249.5, "Kr–C": 4649.9, "Molière": 5775.3}, {"distance_Å": 0.5, "r²SCAN": 3332.6, "LDA": 3321.1, "PBE0": 3330.2, "ωB97M-V": 3332.6, "Hartree–Fock": 3335.3, "ZBL": 3797.8, "Kr–C": 3327.7, "Molière": 4268.5}, {"distance_Å": 0.6, "r²SCAN": 1732.5, "LDA": 1724.8, "PBE0": 1731.2, "ωB97M-V": 1732.5, "Hartree–Fock": 1733.5, "ZBL": 2095.1, "Kr–C": 1796.7, "Molière": 2408.9}, {"distance_Å": 0.7, "r²SCAN": 977.1, "LDA": 971.0, "PBE0": 976.4, "ωB97M-V": 977.4, "Hartree–Fock": 979.6, "ZBL": 1218.4, "Kr–C": 1023.0, "Molière": 1401.4}, {"distance_Å": 0.8, "r²SCAN": 578.5, "LDA": 573.4, "PBE0": 578.2, "ωB97M-V": 579.1, "Hartree–Fock": 582.9, "ZBL": 737.0, "Kr–C": 605.1, "Molière": 832.9}, {"distance_Å": 0.9, "r²SCAN": 347.1, "LDA": 342.7, "PBE0": 347.5, "ωB97M-V": 348.5, "Hartree–Fock": 354.1, "ZBL": 460.0, "Kr–C": 367.9, "Molière": 502.9}, {"distance_Å": 1.0, "r²SCAN": 209.9, "LDA": 206.3, "PBE0": 210.5, "ωB97M-V": 211.3, "Hartree–Fock": 217.3, "ZBL": 294.7, "Kr–C": 228.2, "Molière": 307.5}, {"distance_Å": 1.1, "r²SCAN": 128.8, "LDA": 125.7, "PBE0": 129.5, "ωB97M-V": 130.2, "Hartree–Fock": 136.5, "ZBL": 193.2, "Kr–C": 143.8, "Molière": 190.0}, {"distance_Å": 1.2, "r²SCAN": 80.18, "LDA": 77.42, "PBE0": 80.94, "ωB97M-V": 81.52, "Hartree–Fock": 87.86, "MP2": 77.29, "CCSD(T)": 81.27, "ZBL": 129.3, "Kr–C": 91.59, "Molière": 118.3}, {"distance_Å": 1.3, "r²SCAN": 50.22, "LDA": 47.66, "PBE0": 50.96, "ωB97M-V": 51.41, "Hartree–Fock": 57.69, "MP2": 47.6, "CCSD(T)": 51.27, "ZBL": 88.16, "Kr–C": 58.88, "Molière": 74.19}, {"distance_Å": 1.4, "r²SCAN": 30.9, "LDA": 28.36, "PBE0": 31.5, "ωB97M-V": 31.82, "Hartree–Fock": 37.9, "MP2": 28.67, "CCSD(T)": 31.78, "ZBL": 61.14, "Kr–C": 38.13, "Molière": 46.81}, {"distance_Å": 1.5, "r²SCAN": 18.36, "LDA": 15.98, "PBE0": 18.89, "ωB97M-V": 19.17, "Hartree–Fock": 24.84, "MP2": 16.38, "CCSD(T)": 19.05, "ZBL": 43.06, "Kr–C": 24.84, "Molière": 29.68}, {"distance_Å": 1.6, "r²SCAN": 10.45, "LDA": 8.208, "PBE0": 10.89, "ωB97M-V": 11.15, "Hartree–Fock": 16.38, "MP2": 8.732, "CCSD(T)": 10.94, "ZBL": 30.76, "Kr–C": 16.26, "Molière": 18.91}, {"distance_Å": 1.8, "r²SCAN": 2.669, "LDA": 0.667, "PBE0": 2.965, "ωB97M-V": 3.182, "Hartree–Fock": 7.439, "MP2": 1.404, "CCSD(T)": 2.828, "ZBL": 16.26, "Kr–C": 7.056, "Molière": 7.758}, {"distance_Å": 2.0, "r²SCAN": -0.308, "LDA": -2.002, "PBE0": -0.077, "ωB97M-V": 0.162, "Hartree–Fock": 3.3, "MP2": -1.29, "CCSD(T)": -0.369, "ZBL": 8.936, "Kr–C": 3.101, "Molière": 3.223}, {"distance_Å": 2.2, "r²SCAN": -1.376, "LDA": -2.852, "PBE0": -1.162, "ωB97M-V": -0.913, "Hartree–Fock": 1.042, "MP2": -1.222, "CCSD(T)": -1.442, "ZBL": 5.058, "Kr–C": 1.377, "Molière": 1.353}], "closest_approach": {"about": "The turning point of a head-on collision with that energy in the centre-of-mass frame, by interpolating each method's energies.", "values": [{"energy_eV": 1, "distance_Å": {"r²SCAN": 1.887, "LDA": 1.784, "PBE0": 1.904, "ωB97M-V": 1.921, "MP2": 1.818, "CCSD(T)": 1.889, "ZBL": 2.81, "Kr–C": 2.279, "Molière": 2.27}, "formulas'_errors_in_%_of_r²SCAN's_distance": {"ZBL": 48.9, "Kr–C": 20.8, "Molière": 20.3}, "of_the_methods_but_Hartree–Fock": {"spread_in_%_of_r²SCAN's_distance": 7.2, "against_ZBL": "all stop the atoms closer together"}}, {"energy_eV": 3, "distance_Å": {"r²SCAN": 1.786, "LDA": 1.713, "PBE0": 1.799, "ωB97M-V": 1.808, "Hartree–Fock": 2.02, "MP2": 1.736, "CCSD(T)": 1.793, "ZBL": 2.391, "Kr–C": 2.008, "Molière": 2.016}, "formulas'_errors_in_%_of_r²SCAN's_distance": {"ZBL": 33.9, "Kr–C": 12.4, "Molière": 12.9}, "of_the_methods_but_Hartree–Fock": {"spread_in_%_of_r²SCAN's_distance": 5.3, "against_ZBL": "all stop the atoms closer together"}}, {"energy_eV": 10, "distance_Å": {"r²SCAN": 1.608, "LDA": 1.572, "PBE0": 1.615, "ωB97M-V": 1.619, "Hartree–Fock": 1.725, "MP2": 1.58, "CCSD(T)": 1.615, "ZBL": 1.962, "Kr–C": 1.716, "Molière": 1.743}, "formulas'_errors_in_%_of_r²SCAN's_distance": {"ZBL": 22.0, "Kr–C": 6.8, "Molière": 8.4}, "of_the_methods_but_Hartree–Fock": {"spread_in_%_of_r²SCAN's_distance": 2.9, "against_ZBL": "all stop the atoms closer together"}}, {"energy_eV": 30, "distance_Å": {"r²SCAN": 1.406, "LDA": 1.39, "PBE0": 1.41, "ωB97M-V": 1.412, "Hartree–Fock": 1.455, "MP2": 1.391, "CCSD(T)": 1.412, "ZBL": 1.608, "Kr–C": 1.456, "Molière": 1.498}, "formulas'_errors_in_%_of_r²SCAN's_distance": {"ZBL": 14.3, "Kr–C": 3.6, "Molière": 6.5}, "of_the_methods_but_Hartree–Fock": {"spread_in_%_of_r²SCAN's_distance": 1.6, "against_ZBL": "all stop the atoms closer together"}}, {"energy_eV": 100, "distance_Å": {"r²SCAN": 1.153, "LDA": 1.147, "PBE0": 1.155, "ωB97M-V": 1.156, "Hartree–Fock": 1.17, "ZBL": 1.267, "Kr–C": 1.18, "Molière": 1.236}, "formulas'_errors_in_%_of_r²SCAN's_distance": {"ZBL": 9.8, "Kr–C": 2.4, "Molière": 7.2}, "of_the_methods_but_Hartree–Fock": {"spread_in_%_of_r²SCAN's_distance": 0.8, "against_ZBL": "all stop the atoms closer together"}}, {"energy_eV": 300, "distance_Å": {"r²SCAN": 0.929, "LDA": 0.926, "PBE0": 0.929, "ωB97M-V": 0.93, "Hartree–Fock": 0.934, "ZBL": 0.996, "Kr–C": 0.942, "Molière": 1.005}, "formulas'_errors_in_%_of_r²SCAN's_distance": {"ZBL": 7.2, "Kr–C": 1.5, "Molière": 8.2}, "of_the_methods_but_Hartree–Fock": {"spread_in_%_of_r²SCAN's_distance": 0.4, "against_ZBL": "all stop the atoms closer together"}}, {"energy_eV": 1000, "distance_Å": {"r²SCAN": 0.696, "LDA": 0.695, "PBE0": 0.696, "ωB97M-V": 0.696, "Hartree–Fock": 0.696, "ZBL": 0.738, "Kr–C": 0.704, "Molière": 0.764}, "formulas'_errors_in_%_of_r²SCAN's_distance": {"ZBL": 6.1, "Kr–C": 1.2, "Molière": 9.9}, "of_the_methods_but_Hartree–Fock": {"spread_in_%_of_r²SCAN's_distance": 0.2, "against_ZBL": "all stop the atoms closer together"}}, {"energy_eV": 3000, "distance_Å": {"r²SCAN": 0.515, "LDA": 0.515, "PBE0": 0.515, "ωB97M-V": 0.515, "Hartree–Fock": 0.516, "ZBL": 0.538, "Kr–C": 0.516, "Molière": 0.561}, "formulas'_errors_in_%_of_r²SCAN's_distance": {"ZBL": 4.5, "Kr–C": 0.1, "Molière": 8.8}, "of_the_methods_but_Hartree–Fock": {"spread_in_%_of_r²SCAN's_distance": 0.1, "against_ZBL": "all stop the atoms closer together"}}]}, "momentum_transfer_cross_section": {"about": "The classical scattering integral of 1 − cos θ over the impact area, at that energy in the centre-of-mass frame, by our own quadrature. A calculated curve counts only where it's positive, so the pair's attraction is left out. The nuclear stopping is the energy that the moving atom loses to one at rest, integrated over the impact area, and so is that area times half its loss in a head-on collision. It's for the elements' mean masses, and leaves out electronic stopping.", "values": [{"energy_eV": 100, "area_Å²": {"r²SCAN": 4.76, "LDA": 4.71, "PBE0": 4.78, "ωB97M-V": 4.79, "ZBL": 5.8, "Kr–C": 4.96, "Molière": 5.37}, "formulas'_errors_in_%_of_r²SCAN's_area": {"ZBL": 21.9, "Kr–C": 4.3, "Molière": 12.9}, "nuclear_stopping": {"Nb on Lu": {"energy_in_the_laboratory_eV": 153, "eV_Å²": {"r²SCAN": 330.0, "ZBL": 402.0}}, "Lu on Nb": {"energy_in_the_laboratory_eV": 288, "eV_Å²": {"r²SCAN": 622.0, "ZBL": 758.0}}}}, {"energy_eV": 300, "area_Å²": {"r²SCAN": 3.15, "LDA": 3.13, "PBE0": 3.15, "ωB97M-V": 3.15, "ZBL": 3.65, "Kr–C": 3.25, "Molière": 3.64}, "formulas'_errors_in_%_of_r²SCAN's_area": {"ZBL": 16.1, "Kr–C": 3.2, "Molière": 15.8}, "nuclear_stopping": {"Nb on Lu": {"energy_in_the_laboratory_eV": 459, "eV_Å²": {"r²SCAN": 655.0, "ZBL": 760.0}}, "Lu on Nb": {"energy_in_the_laboratory_eV": 865, "eV_Å²": {"r²SCAN": 1230.0, "ZBL": 1430.0}}}}, {"energy_eV": 1000, "area_Å²": {"r²SCAN": 1.84, "LDA": 1.83, "PBE0": 1.84, "ωB97M-V": 1.84, "ZBL": 2.07, "Kr–C": 1.88, "Molière": 2.19}, "formulas'_errors_in_%_of_r²SCAN's_area": {"ZBL": 12.5, "Kr–C": 2.1, "Molière": 19.1}, "nuclear_stopping": {"Nb on Lu": {"energy_in_the_laboratory_eV": 1531, "eV_Å²": {"r²SCAN": 1280.0, "ZBL": 1440.0}}, "Lu on Nb": {"energy_in_the_laboratory_eV": 2883, "eV_Å²": {"r²SCAN": 2400.0, "ZBL": 2700.0}}}}, {"energy_eV": 3000, "area_Å²": {"r²SCAN": 1.03, "LDA": 1.03, "PBE0": 1.03, "ωB97M-V": 1.03, "ZBL": 1.14, "Kr–C": 1.05, "Molière": 1.24}, "formulas'_errors_in_%_of_r²SCAN's_area": {"ZBL": 10.9, "Kr–C": 1.6, "Molière": 20.6}, "nuclear_stopping": {"Nb on Lu": {"energy_in_the_laboratory_eV": 4593, "eV_Å²": {"r²SCAN": 2140.0, "ZBL": 2380.0}}, "Lu on Nb": {"energy_in_the_laboratory_eV": 8650, "eV_Å²": {"r²SCAN": 4040.0, "ZBL": 4480.0}}}}]}, "electronic_states": {"about": "In r²SCAN. The screening is the energy as a share of the bare nuclei's repulsion. The spin is the excess of electrons with one spin over those with the other, or 2S. Where S² is well over S(S + 1), the determinant mixes several spin states, and its spin needn't be the true ground state's. Other methods' spins are given where their lowest configuration's differs. A dipole is positive if the second atom's end is. The next configuration's energy is over the lowest's, and is given only where one that was run lies within 1 eV. It has to differ in its numbers of σ, π, δ or φ electrons, or of doubly filled orbitals.", "values": [{"distance_Å": 0.35, "screening": 0.0817, "electrons": "40 σ, 46 π, 22 δ, 4 φ", "spin": 4, "S²": 6.01, "highest_filled_level_eV": -4.2, "dipole_D": -2.49, "starts_tried": 16}, {"distance_Å": 0.4, "screening": 0.064, "electrons": "40 σ, 48 π, 20 δ, 4 φ", "spin": 0, "S²": 0.0, "highest_filled_level_eV": -5.23, "dipole_D": 0.81, "starts_tried": 11}, {"distance_Å": 0.45, "screening": 0.0506, "electrons": "40 σ, 48 π, 20 δ, 4 φ", "spin": 0, "S²": 0.0, "highest_filled_level_eV": -5.77, "dipole_D": 3.51, "starts_tried": 9}, {"distance_Å": 0.5, "screening": 0.0398, "electrons": "40 σ, 48 π, 20 δ, 4 φ", "spin": 0, "S²": 0.0, "highest_filled_level_eV": -6.34, "dipole_D": 1.41, "starts_tried": 8}, {"distance_Å": 0.6, "screening": 0.0248, "electrons": "40 σ, 48 π, 20 δ, 4 φ", "spin": 0, "S²": 0.0, "highest_filled_level_eV": -6.18, "dipole_D": -0.19, "starts_tried": 8}, {"distance_Å": 0.7, "screening": 0.0163, "electrons": "40 σ, 48 π, 20 δ, 4 φ", "spin": 0, "S²": 0.0, "highest_filled_level_eV": -6.03, "dipole_D": -0.77, "starts_tried": 9}, {"distance_Å": 0.8, "screening": 0.011, "electrons": "40 σ, 48 π, 20 δ, 4 φ", "spin": 0, "S²": 0.0, "highest_filled_level_eV": -5.18, "dipole_D": -1.1, "next_configuration_eV": 0.16, "starts_tried": 11}, {"distance_Å": 0.9, "screening": 0.00745, "electrons": "42 σ, 46 π, 20 δ, 4 φ", "spin": 2, "S²": 2.01, "highest_filled_level_eV": -4.91, "dipole_D": 0.12, "next_configuration_eV": 0.76, "starts_tried": 11}, {"distance_Å": 1.0, "screening": 0.00501, "electrons": "42 σ, 46 π, 20 δ, 4 φ", "spin": 2, "S²": 2.01, "highest_filled_level_eV": -4.62, "dipole_D": -0.27, "next_configuration_eV": 0.94, "starts_tried": 17}, {"distance_Å": 1.1, "screening": 0.00338, "electrons": "42 σ, 46 π, 20 δ, 4 φ", "spin": 2, "S²": 2.01, "highest_filled_level_eV": -4.45, "dipole_D": -0.4, "next_configuration_eV": 0.97, "starts_tried": 16}, {"distance_Å": 1.2, "screening": 0.0023, "electrons": "42 σ, 46 π, 20 δ, 4 φ", "spin": 2, "S²": 2.01, "highest_filled_level_eV": -3.75, "dipole_D": -0.32, "next_configuration_eV": 0.57, "starts_tried": 19}, {"distance_Å": 1.3, "screening": 0.00156, "electrons": "42 σ, 47 π, 19 δ, 4 φ", "spin": 2, "S²": 2.01, "highest_filled_level_eV": -3.32, "dipole_D": -0.25, "next_configuration_eV": 0.11, "starts_tried": 20}, {"distance_Å": 1.4, "screening": 0.00103, "electrons": "42 σ, 48 π, 18 δ, 4 φ", "spin": 0, "S²": 1.01, "highest_filled_level_eV": -3.41, "dipole_D": -0.02, "spin_in_other_methods": {"LDA": 2, "PBE0": 2, "ωB97M-V": 2, "Hartree–Fock": 2, "MP2": 2, "CCSD(T)": 2}, "next_configuration_eV": 0.16, "starts_tried": 18}, {"distance_Å": 1.5, "screening": 0.000657, "electrons": "42 σ, 48 π, 18 δ, 4 φ", "spin": 0, "S²": 1.01, "highest_filled_level_eV": -3.36, "dipole_D": 0.3, "spin_in_other_methods": {"LDA": 2, "PBE0": 2, "ωB97M-V": 2, "Hartree–Fock": 2, "MP2": 2, "CCSD(T)": 2}, "next_configuration_eV": 0.5, "starts_tried": 19}, {"distance_Å": 1.6, "screening": 0.000399, "electrons": "42 σ, 48 π, 18 δ, 4 φ", "spin": 0, "S²": 1.01, "highest_filled_level_eV": -3.26, "dipole_D": 0.61, "spin_in_other_methods": {"LDA": 2, "PBE0": 2, "ωB97M-V": 2, "Hartree–Fock": 2, "MP2": 2, "CCSD(T)": 2}, "next_configuration_eV": 0.51, "starts_tried": 18}, {"distance_Å": 1.8, "screening": 0.000115, "electrons": "42 σ, 48 π, 18 δ, 4 φ", "spin": 0, "S²": 1.01, "highest_filled_level_eV": -3.0, "dipole_D": 1.02, "spin_in_other_methods": {"LDA": 2, "PBE0": 2, "ωB97M-V": 2, "Hartree–Fock": 2, "CCSD(T)": 2}, "next_configuration_eV": 0.28, "starts_tried": 20}, {"distance_Å": 2.0, "screening": -1.47e-05, "electrons": "43 σ, 48 π, 17 δ, 4 φ", "spin": 2, "S²": 2.04, "highest_filled_level_eV": -3.67, "dipole_D": -0.19, "spin_in_other_methods": {"Hartree–Fock": 6}, "next_configuration_eV": 0.21, "starts_tried": 23}, {"distance_Å": 2.2, "screening": -7.22e-05, "electrons": "43 σ, 48 π, 17 δ, 4 φ", "spin": 2, "S²": 2.09, "highest_filled_level_eV": -3.41, "dipole_D": -0.1, "spin_in_other_methods": {"Hartree–Fock": 6, "MP2": 6}, "next_configuration_eV": 0.03, "starts_tried": 24}]}, "convergence_with_the_basis": [{"distance_Å": 0.5, "r²SCAN_eV": {"double_zeta": 3357.5, "triple_zeta": 3332.6, "quadruple_zeta": 3326.5}, "triple_over_quadruple_in_%": 0.2}, {"distance_Å": 0.9, "r²SCAN_eV": {"double_zeta": 350.7, "triple_zeta": 347.1, "quadruple_zeta": 344.7}, "triple_over_quadruple_in_%": 0.7}, {"distance_Å": 1.4, "r²SCAN_eV": {"double_zeta": 30.93, "triple_zeta": 30.9, "quadruple_zeta": 30.51}, "triple_over_quadruple_in_%": 1.3}, {"distance_Å": 1.8, "r²SCAN_eV": {"double_zeta": 2.719, "triple_zeta": 2.669, "quadruple_zeta": 2.626}, "triple_over_quadruple_in_%": 1.7}], "against_VASP": {"about": "How close VASP's PAW files can come. These are other runs than those above: r²SCAN without spin and with Fermi smearing of 0.3 eV, for the pair and its atoms, so that both codes treat spin and occupations alike. The values are free energies. VASP had its PBE-made files, a cubic box of 11 Å and the stated cutoff. Its error is against PySCF with all electrons, and includes those of its frozen cores, its overlapping spheres, its cutoff and its box, and that of PySCF's basis. The box's reached 3.5% in tests with Cs, at 3 eV. VASP's error is given as a percentage only where the all-electron repulsion is over 3 eV. A null is a run that didn't converge or finish, as VASP's may not where its spheres overlap far.", "values": [{"distance_Å": 1.1, "all_electrons_eV": 127.2, "VASP_eV": {"Nb_pv and Lu_3 at 400 eV": 134.2, "Nb_sv and Lu at 400 eV": 114.7, "Nb_sv_GW and Lu at 900 eV": 167.6}, "error_in_%": {"Nb_pv and Lu_3 at 400 eV": 5.5, "Nb_sv and Lu at 400 eV": -9.9, "Nb_sv_GW and Lu at 900 eV": 31.8}}, {"distance_Å": 1.2, "all_electrons_eV": 78.42, "VASP_eV": {"Nb_pv and Lu_3 at 400 eV": 90.39, "Nb_sv and Lu at 400 eV": 86.18, "Nb_sv_GW and Lu at 900 eV": 105.6}, "error_in_%": {"Nb_pv and Lu_3 at 400 eV": 15.3, "Nb_sv and Lu at 400 eV": 9.9, "Nb_sv_GW and Lu at 900 eV": 34.6}}, {"distance_Å": 1.3, "all_electrons_eV": 48.13, "VASP_eV": {"Nb_pv and Lu_3 at 400 eV": 59.59, "Nb_sv and Lu at 400 eV": 55.31, "Nb_sv_GW and Lu at 900 eV": 64.49}, "error_in_%": {"Nb_pv and Lu_3 at 400 eV": 23.8, "Nb_sv and Lu at 400 eV": 14.9, "Nb_sv_GW and Lu at 900 eV": 34.0}}, {"distance_Å": 1.4, "all_electrons_eV": 28.88, "VASP_eV": {"Nb_pv and Lu_3 at 400 eV": 37.95, "Nb_sv and Lu at 400 eV": 33.5, "Nb_sv_GW and Lu at 900 eV": 37.85}, "error_in_%": {"Nb_pv and Lu_3 at 400 eV": 31.4, "Nb_sv and Lu at 400 eV": 16.0, "Nb_sv_GW and Lu at 900 eV": 31.1}}, {"distance_Å": 1.5, "all_electrons_eV": 16.54, "VASP_eV": {"Nb_pv and Lu_3 at 400 eV": 22.9, "Nb_sv and Lu at 400 eV": 19.41, "Nb_sv_GW and Lu at 900 eV": 21.14}, "error_in_%": {"Nb_pv and Lu_3 at 400 eV": 38.4, "Nb_sv and Lu at 400 eV": 17.3, "Nb_sv_GW and Lu at 900 eV": 27.8}}, {"distance_Å": 1.6, "all_electrons_eV": 8.695, "VASP_eV": {"Nb_pv and Lu_3 at 400 eV": 12.77, "Nb_sv and Lu at 400 eV": 10.55, "Nb_sv_GW and Lu at 900 eV": 11.03}, "error_in_%": {"Nb_pv and Lu_3 at 400 eV": 46.9, "Nb_sv and Lu at 400 eV": 21.4, "Nb_sv_GW and Lu at 900 eV": 26.9}}, {"distance_Å": 1.8, "all_electrons_eV": 0.791, "VASP_eV": {"Nb_pv and Lu_3 at 400 eV": 2.122, "Nb_sv and Lu at 400 eV": 1.657, "Nb_sv_GW and Lu at 900 eV": 1.476}}, {"distance_Å": 2.0, "all_electrons_eV": -2.058, "VASP_eV": {"Nb_pv and Lu_3 at 400 eV": -1.789, "Nb_sv and Lu at 400 eV": -1.761, "Nb_sv_GW and Lu at 900 eV": -1.838}}, {"distance_Å": 2.2, "all_electrons_eV": -3.018, "VASP_eV": {"Nb_pv and Lu_3 at 400 eV": -3.003, "Nb_sv and Lu at 400 eV": -2.934, "Nb_sv_GW and Lu at 900 eV": -2.944}}, {"distance_Å": 2.4, "all_electrons_eV": -3.207, "VASP_eV": {"Nb_pv and Lu_3 at 400 eV": -3.204, "Nb_sv and Lu at 400 eV": -3.167, "Nb_sv_GW and Lu at 900 eV": -3.171}}]}, "notes_on_the_results": {"doubts": ["At 1.8, 2.2 Å a coupled-cluster amplitude is over 0.25, so one determinant describes the pair poorly, and MP2 and CCSD(T) are less sure there.", "At 1.5, 1.6 Å MP2 is over 1.5 eV and over 10% from CCSD(T), so its second order isn't enough there."]}, "run_times": ["a free atom's levels in PySCF, in r²SCAN and then Hartree–Fock, to choose its frozen core, 2 runs (1 atoms): 13 to 18 s each on 16 vCPUs (AMD EPYC).", "all-electron runs of a free atom in PySCF: a search of its configurations in r²SCAN, and then LDA, PBE0, ωB97M-V, Hartree–Fock, MP2 and CCSD(T), 2 runs (1 atoms): 147 to 273 s each on 16 vCPUs (AMD EPYC).", "all-electron runs of the pair at each distance in PySCF: a search of its configurations in r²SCAN, and then LDA, PBE0, ωB97M-V, Hartree–Fock, MP2 and CCSD(T) (2 atoms): 21,066 s on 32 vCPUs (Intel Xeon).", "a search of the pair's configurations, in all-electron Hartree–Fock in PySCF (2 atoms): 7,445 s on 32 vCPUs (Intel Xeon).", "all-electron runs of a free atom in PySCF, from each high-spin filling of its s and d orbitals: r²SCAN, LDA, PBE0, ωB97M-V, Hartree–Fock, MP2 and CCSD(T), 2 runs (1 atoms): 229 to 289 s each on 16 vCPUs (AMD EPYC, Intel Xeon).", "all-electron r²SCAN single points without spin in PySCF, of the pair and its atoms (2 atoms): 562 s on 16 vCPUs (AMD EPYC)."]}